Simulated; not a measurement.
{"material": "amorphous Si₅₈H₁₇N₁₅O₁₀ at 2.235 g/cm³", "nominal_atomic_percent": {"H": 17.0, "N": 15.0, "O": 10.0, "Si": 58.0}, "how_its_cells_were_made": "Learned potentials (NEPs) cooled 6 melts of about 113 atoms (starting temperature 3000 to 3400 K) at 6.6 to 7.5 K/ps, at the stated density. Of several coolings of each, the amorphous one of lowest energy was annealed by the learned potential PET-MAD. The amorphous ones were 6 from NEP89. VASP, in r²SCAN+rVV10 without spin, then relaxed each glass's atoms at 0 K. Springs hindered gas molecules from forming while it was hot, and O from bonding to C or H. The density is an input. So fast a quench leaves far more dangling bonds than a real film has, and the composition may really crystallise or unmix.", "cell": "Number 5 of 6. One cell's values scatter about the glass's.", "atoms_in_the_cell": {"H": 19, "N": 17, "O": 11, "Si": 65}, "structure": {"method": "A learned potential's quench, last relaxed in r²SCAN+rVV10 by our DFT code.", "cubic_cell_side_angstrom": 11.884, "positions_angstrom": {"H": [[3.47, 4.95, 4.55], [9.11, 9.43, 0.54], [6.44, 4.45, 4.36], [9.13, 10.67, 1.67], [2.29, 9.77, 3.72], [9.3, 6.62, 6.29], [8.81, 10.51, 10.0], [8.51, 11.03, 3.13], [10.55, 0.35, 3.99], [7.98, 0.82, 4.83], [3.7, 1.16, 6.45], [3.76, 6.83, 3.45], [4.13, 10.76, 7.65], [2.14, 2.72, 5.3], [10.18, 10.25, 8.05], [0.72, 9.45, 0.32], [6.96, 10.7, 0.61], [0.74, 4.75, 5.01], [1.71, 6.32, 3.48]], "N": [[6.03, 0.08, 2.73], [4.03, 4.17, 4.19], [5.13, 11.28, 5.29], [5.88, 2.31, 5.48], [3.47, 11.24, 1.93], [3.84, 1.39, 3.86], [7.28, 7.57, 3.28], [5.52, 8.17, 0.93], [11.64, 8.44, 2.58], [11.03, 5.7, 3.13], [9.35, 6.97, 1.42], [4.65, 6.54, 3.06], [0.35, 6.94, 0.72], [2.71, 8.51, 1.64], [4.92, 9.32, 3.32], [7.3, 1.36, 0.44], [8.79, 11.46, 2.23]], "O": [[11.48, 6.69, 7.5], [7.39, 10.12, 4.1], [7.45, 8.45, 6.03], [9.59, 8.78, 4.35], [0.06, 10.16, 4.74], [0.79, 0.03, 6.5], [2.04, 6.96, 6.54], [4.84, 8.75, 6.3], [0.61, 9.19, 7.09], [11.81, 7.62, 5.12], [2.61, 10.18, 5.79]], "Si": [[1.0, 8.43, 1.35], [0.74, 5.2, 3.59], [9.63, 4.66, 3.43], [3.96, 1.84, 0.31], [2.34, 10.86, 10.38], [8.12, 6.23, 2.42], [9.27, 5.52, 9.3], [5.67, 7.89, 2.65], [3.83, 7.94, 0.41], [0.07, 0.05, 0.98], [3.56, 8.86, 10.12], [11.81, 11.01, 10.65], [0.24, 6.76, 10.87], [0.04, 5.08, 7.9], [4.74, 4.88, 2.58], [8.04, 2.94, 0.61], [2.45, 2.39, 8.56], [8.65, 5.48, 6.99], [6.16, 8.09, 7.04], [3.33, 9.72, 2.7], [9.94, 2.86, 1.91], [5.91, 11.64, 9.35], [0.08, 2.39, 0.7], [10.07, 9.88, 9.5], [7.19, 0.01, 1.45], [4.16, 10.23, 6.29], [6.54, 2.73, 9.32], [10.29, 0.64, 2.55], [0.74, 2.81, 10.33], [2.32, 6.89, 9.74], [5.95, 1.38, 11.12], [0.63, 1.37, 7.45], [8.83, 8.02, 0.11], [4.43, 0.75, 2.35], [7.97, 8.63, 4.49], [3.71, 0.72, 9.57], [7.52, 1.05, 8.02], [3.77, 4.02, 7.5], [2.26, 5.74, 7.68], [5.84, 9.16, 9.4], [7.54, 1.86, 5.81], [0.55, 7.63, 6.6], [6.67, 4.78, 1.22], [11.23, 8.8, 4.18], [2.83, 2.75, 3.98], [5.87, 10.66, 3.87], [5.43, 4.02, 5.45], [8.46, 3.59, 10.29], [5.49, 4.68, 8.91], [1.02, 10.39, 6.05], [9.16, 3.66, 5.59], [6.54, 7.9, 11.39], [2.43, 11.84, 0.66], [3.29, 4.02, 0.95], [10.87, 3.07, 7.06], [11.43, 1.03, 9.45], [4.67, 1.07, 5.34], [1.49, 3.44, 2.24], [6.33, 5.72, 7.03], [9.5, 2.06, 8.84], [10.98, 6.93, 1.93], [5.79, 5.7, 11.01], [3.48, 5.84, 11.45], [10.07, 7.63, 10.08], [11.38, 4.75, 10.1]]}}, "density": {"method": "It's an input.", "g_per_cm3": 2.23}, "pressure": {"method": "The static pressure at that density, in r²SCAN+rVV10 by our DFT code.", "known_error": "It was within 1.5 GPa of VASP's in 19 films. It depends on the quench, and isn't a prediction of a deposited film's stress.", "gpa": 0.3}, "thermal_conductivity": {"method": "Calculated by the harmonic theory of Allen and Feldman, in r²SCAN+rVV10 without spin, by our plane-wave PAW DFT code. That relaxed the cell's atoms again at its volume, to 0.003 eV/Å, and found its force constants by perturbation theory, at 500 eV and the k-point (¼, ¼, ¼). They were interpolated to 4×4×4 wavevectors. The long-ranged forces of the Born charges are left out in this cell, where the filled and empty levels at that k-point, which may be a defect's, lie within 0.5 eV, and the levels there are smeared by 0.05 eV. A mode's diffusivity sums its couplings to the others by the heat flux, and we gave that sum's delta function a Gaussian's standard deviation of 1.3 meV, which is four spacings of the lower half of the modes. The modes have Bose–Einstein statistics, and the structure is frozen at every temperature. Anharmonicity, the long free paths of sound waves, any electrons' heat and a film's interfaces are left out.", "known_error": "It failed its check, and can read far too low. For 17 films of silicon nitride, silicon and carbon at room temperature, it gave a median 0.7 of the measured value, and 0.4 to 1.0 for eight in ten. It told them apart no better than one constant does. Hydrogenated silicon came out at a third of the measured value, and a bulk diamond-like carbon at under a tenth. Three carbon films read 0.8 to 1.5 at room temperature, and 0.4 to 0.9 at 100 K.", "cautions": ["Some of these results are doubtful; see the notes after them."], "at_300_k_w_per_m_k": 0.65, "along_x_y_and_z_at_300_k_w_per_m_k": [0.716, 0.693, 0.542], "by_temperature_w_per_m_k": {"100 K": 0.365, "150 K": 0.491, "200 K": 0.568, "250 K": 0.618, "300 K": 0.65, "400 K": 0.69, "500 K": 0.711, "600 K": 0.724}, "notes_on_the_results": {"cautions": ["In this cell, some interpolated modes away from Γ are imaginary, and are left out.", "In this cell, halving or doubling the Gaussian changes the value at 100 K by 11%."]}}, "run_times": ["r²SCAN+rVV10 relaxation, perturbation theory and Allen–Feldman sums in our DFT code (112 atoms): 738 s on 16 vCPUs (AMD EPYC)."]}